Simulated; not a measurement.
{"formula": "RbIn2MoF8", "space_group": "C2/m", "property": "magnetic ground state among collinear orders", "method": {"name": "r²SCAN+U (U = 2.7 eV on Mo)", "program": "dft", "known_error": "On oxides and halides with a U in our tests, it told rightly whether a magnet has a net moment or is an antiferromagnet in 158 of 184, missed measured ordered moments by 0.3 μB on average, and gave an order to 10 of 11 that really have none. Its competing phases and elements may have used any of our builds. Put on one zero, their energies agreed within 0.13 meV per atom in nine of ten, but about one magnetic run in fifty ended in another state."}, "notes": ["The moments are spins alone, and a site's is that within a sphere whose radius is about 0.4 of its atom's shortest bond. That holds only a third to three quarters of a 4d or 5d ion's spin.", "A label such as F1 counts that element's sites, in the structure's order.", "The gap in r²SCAN+U may be too narrow, but a U on Mo or W can also open a gap in a crystal that is really a metal."], "caution": "Some of these results are doubtful; see the notes after them.", "values": {"magnetic_order": "ferromagnetic", "kind_of_order_is_decided_in_this_method": false, "net_moment_μB_per_formula_unit": 3.0, "magnetisation_T": 0.17, "site_moments_μB": {"Mo": 1.73, "F1": 0.03}, "list_of_orders": [{"order": "spins opposed in none of the Mo–Mo pairs at 5.66 Å and all at 6.48 Å", "energy_meV_per_magnetic_atom": -0.2}, {"order": "spins opposed in half of the Mo–Mo pairs at 5.66 Å and all at 6.48 Å", "energy_meV_per_magnetic_atom": -0.1}, {"order": "parallel spins", "energy_meV_per_magnetic_atom": 0}, {"order": "spins opposed in all of the Mo–Mo pairs at 5.66 Å and all at 6.48 Å", "energy_meV_per_magnetic_atom": 0.0}]}, "structure": {"cell": {"a": 8.51, "b": 7.459, "c": 6.485, "beta": 91.68}, "sites": [["Rb", "2a", 0, 0, 0], ["In", "4i", 0.4575, 0, 0.715], ["Mo", "2c", 0, 0, 0.5], ["F", "4i", 0.2031, 0, 0.6765], ["F", "4i", 0.3623, 0, 0.0342], ["F", "8j", 0.0839, 0.204, 0.3146]], "relaxed_in": "r²SCAN+U (U = 2.7 eV on Mo)", "starting_structure": "a calculated one from the Alexandria database"}, "ground_state": {"method": "r²SCAN+U", "program": "dft", "energy_above_hull_meV_per_atom": 97}, "notes_on_the_results": {"notes": ["By their coarse meshes of k-points, the list's energies can be several meV off.", "The lowest orders that were compared lie within 1 meV per magnetic atom of each other, so in this method the crystal would order only below about 10 K, if at all, unless other pairs of spins couple more strongly.", "The crystal's relaxation began in space group P-1 with 12 atoms in the primitive cell, and ended within 0.03 Å of the higher symmetry of space group C2/m.", "The lowest calculated mixture of competing phases rests on the fitted energy of Mo, with which that metal's compounds are usually off by 0.1 eV for each of its atoms, and seldom by over 0.3. Alloys and other metal-rich compounds of Mo are left out in r²SCAN+U, and one of them might lower the mixture.", "The magnetic order is undecided, since the lowest states are too close to rank with confidence. One of them has opposed spins and no net moment, and the values are for another.", "No state is clearly lower than this one, of those found from seven collinear starts. The list's distances and energies, per Mo, are from rougher runs with fewer k-points, on the structure relaxed from parallel spins. With the two compared states relaxed and with the full k-points, the best other state lies 0.2 meV per Mo lower. That is so slight that parallel spins are shown by convention. The gap depends on the order: in r²SCAN+U and on the same k-points, another state, with opposed spins and no net moment, has a gap that is 0.07 eV wider. In the rougher runs, an opposed order at −0.1 meV per Mo has a gap in r²SCAN+U that is 0.21 eV wider than parallel spins'. The list leaves out further states, from +0.2 up."]}}